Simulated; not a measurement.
{"material": "Al0.75Sc0.25N with B on 4.17% of the cation sites, stress-free", "series": ["Wurtzites with 2 B on cation sites, in a cell of 48 formula units, stress-free: the host changes", "Al0.75Sc0.25N with n B on cation sites, in a cell of 48 formula units, stress-free: the number n changes", "Al0.75Sc0.25N with 2 X on cation sites, in a cell of 48 formula units, stress-free: the element X changes"], "method": "Plane-wave PAW DFT in our DFT code, with static nuclei, in a neutral periodic cell of 48 formula units, Al34Sc12B2N48. Structures were searched with the learned potential PET-MAD, which also proposed the steps, and relaxed on r²SCAN+rVV10's forces at the k-point (¼, ¼, ¼). Values in r²SCAN, PBEsol and LDA are each relaxed again in that functional, on its own lattice, and HSE06's are single points on the r²SCAN+rVV10 structures. Energies, gaps and charges are taken on four k-points that include Γ, after a search for lower electronic states, which also tries spin in the main method, and in the others if the gap is narrow. A gap is between the last filled and the first empty level there, a defect's included. The smooth cutoff is centred at 570 eV, or 510 eV in HSE06. The cell's size and c/a are free, and it keeps its hexagonal shape. The cations are in one fixed quasi-random arrangement. Coordinations are Hoppe's effective ones, with their weighted bond lengths. The dopants' and vacancies' sites aren't searched again in the reversed state, so it can differ in energy. Uniform reversal is a climbing elastic band on which the columns of atoms along c are held in step. The atoms are otherwise free. A barrier is its top over the starting state. That top wasn't tested for a second unstable direction, so a lower way may lie beside it. The polarisation is half the charge that a reversal moves along c, by Berry phases. Those phases, and the images' and the reversed state's energies, are at (¼, ¼, ¼). The steepest slope is the field along c at which the band's own path would run downhill throughout. Nothing is relaxed in a field, so it only estimates the intrinsic coercive field. Real films switch by nuclei and moving walls, at lower fields. The free path holds no atoms, and its barrier depends on the cell's size. It was searched with PET-MAD, on which its way between the saddles rests. The other methods have only the saddle that is highest in the main one.", "known_errors": ["The checks against measurements give mean differences, for r²SCAN+rVV10 unless another method is named. Our marks were set beforehand. A value's is in brackets, and changes between compositions or stresses have to be within 50% of their size, with 80% going the right way.", "The polarisation, against the remanent one of AlScN, AlBN, AlYN, AlGdN, GaScN and ZnMgO films: 7% off on 15 values (mark 10%); the changes are 37% off; 6 of 6 go the right way. This met our marks.", "The steepest slope of a uniform reversal's energy against its polarisation, in stress-free cells, against alloy films' coercive fields: 4.0 times as large on 9 values (mark 50%). This missed our marks. In clamped AlScN it's 6 times. Films switch by nuclei and moving walls.", "That slope's relative changes, against those of coercive fields: the changes are 39% off; 12 of 14 go the right way. This met our marks.", "Barriers have no measured values. Other dopants weren't checked, nor the effects of vacancies.", "VASP's r²SCAN+rVV10 differs by 1% on 6 barriers (of 228 meV per formula unit on average).", "In undoped crystals, on 24 barriers (of 409 meV per formula unit on average), the differences from the RPA are 3% for r²SCAN+rVV10, 4% for r²SCAN, 8% for PBEsol, 4% for LDA and 2% for HSE06.", "The free path is searched twice, the second time harder, and the lower sound one is kept. ", "Our DFT code warns that the Berry phases' mesh is coarse, but 2×2×4 k-points changed 7 polarisations by 0.2% at most.", "Another quasi-random arrangement of the dopants changed 12 uniform barriers by 4% on average, and 19 meV per formula unit at most."], "starting_state": {"r²SCAN+rVV10": {"a_A": 3.201, "c_A": 4.96, "c_over_a": 1.55, "mean_u": 0.3916, "least_and_most_buckling_of_a_column_A": [0.32, 0.72], "volume_per_cation_site_A3": 22.0, "by_element": {"Al": {"coordination": 4.0, "bond_A": 1.899, "bader_charge_e": 2.49}, "Sc": {"coordination": 4.0, "bond_A": 2.069, "bader_charge_e": 1.88}, "B": {"coordination": 3.8, "bond_A": 1.672, "bader_charge_e": 2.16}, "N": {"coordination": 3.7, "bond_A": 1.907, "bader_charge_e": -2.33}}}, "gap_eV": {"r²SCAN+rVV10": 3.75, "HSE06": 4.62}}, "uniform_reversal": {"by the layered hexagonal structure": {"motion": "Each buckled layer flattens, and buckles the other way.", "barrier_meV_per_formula_unit": {"r²SCAN+rVV10": 127.7, "r²SCAN": 136.7, "PBEsol": 96.3, "LDA": 90.6, "HSE06": 126.6}, "polarisation_uC_per_cm2": {"r²SCAN+rVV10": 117.2, "r²SCAN": 117.5, "PBEsol": 115.8, "LDA": 116.8}, "steepest_slope_as_a_field_there_and_back_MV_per_cm": {"r²SCAN+rVV10": [17.0, 16.6], "r²SCAN": [17.8, 17.6], "PBEsol": [13.6, 13.3], "LDA": [13.3, 13.0]}, "reversed_state's_energy_meV_per_formula_unit": {"r²SCAN+rVV10": 0.7, "r²SCAN": -1.5, "PBEsol": 0.3, "LDA": 0.0}, "r²SCAN+rVV10": {"anions'_mean_travel_against_the_cations_A": 1.069, "effective_charge_of_an_anion_over_that_travel_e": -3.01, "images": {"charge_switched_uC_per_cm2": [0.0, 7.8, 17.9, 31.9, 51.6, 79.5, 116.0, 153.6, 181.3, 201.2, 215.7, 226.5, 234.4], "energy_meV_per_formula_unit": [0.0, 8.4, 30.4, 62.4, 96.7, 121.2, 127.1, 120.9, 97.5, 63.6, 31.4, 8.8, 0.7], "largest_force_left_eV_per_A": 0.05}}, "top": {"r²SCAN+rVV10": {"a_A": 3.349, "c_A": 4.317, "c_over_a": 1.289, "mean_u": 0.4985, "least_and_most_buckling_of_a_column_A": [-0.01, 0.02], "volume_per_cation_site_A3": 20.96, "by_element": {"Al": {"coordination": 4.4, "bond_A": 1.952, "bader_charge_e": 2.51}, "Sc": {"coordination": 4.8, "bond_A": 2.103, "bader_charge_e": 1.88}, "B": {"coordination": 3.0, "bond_A": 1.574, "bader_charge_e": 2.23}, "N": {"coordination": 4.0, "bond_A": 1.938, "bader_charge_e": -2.34}}}, "gap_eV": {"r²SCAN+rVV10": 1.97, "HSE06": 2.83}}}}, "lowest_free_path_found": {"search": "PET-MAD relaxed 10 paths, towards 1 reversed state. The one that was kept, by its r²SCAN+rVV10 top, began as the route by the layered hexagonal structure, taken by single columns. It has 16 high summits in PET-MAD, of which r²SCAN+rVV10 refined 1.", "barrier_meV_per_formula_unit": {"r²SCAN+rVV10": 63.1, "r²SCAN": 59.7, "PBEsol": 62.5, "LDA": 65.0, "HSE06": 59.1}, "PET-MAD": {"deepest_well_on_the_way_under_both_polar_states_meV_per_formula_unit": 5}, "r²SCAN+rVV10": {"barrier_eV_per_cell": 3.03, "barrier_over_the_lowest_uniform_one": 0.49, "columns_at_the_top": {"under a fifth of the way": 6, "on their way": 1, "over four fifths of the way": 17}}, "top": {"r²SCAN+rVV10": {"a_A": 3.233, "c_A": 4.945, "c_over_a": 1.529, "mean_u": 0.548, "least_and_most_buckling_of_a_column_A": [-0.74, 0.61], "volume_per_cation_site_A3": 22.38, "by_element": {"Al": {"coordination": 3.9, "bond_A": 1.894, "bader_charge_e": 2.5}, "Sc": {"coordination": 4.1, "bond_A": 2.082, "bader_charge_e": 1.89}, "B": {"coordination": 3.4, "bond_A": 1.592, "bader_charge_e": 2.22}, "N": {"coordination": 3.6, "bond_A": 1.893, "bader_charge_e": -2.33}}}, "gap_eV": {"r²SCAN+rVV10": 3.15, "HSE06": 4.04}}}, "changes": {"from": "AlN with Sc on 25% of the cation sites, stress-free", "the barrier to uniform reversal by the layered hexagonal structure, in meV per formula unit": {"r²SCAN+rVV10": 10.3, "r²SCAN": 9.9, "PBEsol": 10.9, "LDA": 10.8, "HSE06": 11.3, "methods_agree_on_the_sign": "yes"}, "the barrier on the lowest free path found, in meV per formula unit": {"r²SCAN+rVV10": -12.1, "r²SCAN": -13.5, "PBEsol": -8.9, "LDA": -8.4, "HSE06": -13.2, "methods_agree_on_the_sign": "yes"}, "the polarisation that reverses by the layered hexagonal structure, in μC/cm²": {"r²SCAN+rVV10": 0.3, "r²SCAN": 0.2, "PBEsol": 0.2, "LDA": 0.2, "methods_agree_on_the_sign": "too close to tell"}}, "r²SCAN+rVV10_structure_at_the_top_by_the_layered_hexagonal_structure": {"cell_A": [[10.046, 0.0, 0.0], [0.0, 11.6, 0.0], [0.0, 0.0, 8.634]], "fractional_positions": {"Al": "0.9959 0.0059 0.9728; 0.1550 0.2543 0.9786; 0.9956 0.1655 0.2252; 0.1575 0.4255 0.2196; 0.9949 0.0029 0.4738; 0.1545 0.2531 0.4673; 0.9911 0.1744 0.7211; 0.1484 0.4135 0.7248; 0.9915 0.4999 0.9622; 0.1532 0.9148 0.2269; 0.9912 0.5027 0.4827; 0.1530 0.7485 0.4799; 0.9899 0.6632 0.7212; 0.1571 0.9182 0.7212; 0.3258 0.1717 0.2256; 0.5012 0.4138 0.2262; 0.5053 0.2476 0.4708; 0.3300 0.4959 0.9726; 0.5079 0.7435 0.9705; 0.5057 0.9171 0.2269; 0.5089 0.7487 0.4762; 0.5088 0.9129 0.7200; 0.8364 0.2560 0.9750; 0.6728 0.1626 0.2297; 0.6746 0.9979 0.4735; 0.8336 0.2545 0.4709; 0.6761 0.1708 0.7177; 0.6760 0.4993 0.9745; 0.8388 0.7466 0.9623; 0.8460 0.9102 0.2279; 0.6767 0.4969 0.4714; 0.8421 0.7479 0.4827; 0.6809 0.6634 0.7212; 0.8374 0.9167 0.7181", "Sc": "0.1508 0.7470 0.9712; 0.3303 0.9958 0.9761; 0.5041 0.2510 0.9798; 0.3323 0.9950 0.4712; 0.3252 0.1707 0.7210; 0.5131 0.4186 0.7218; 0.3297 0.6676 0.2241; 0.3261 0.4924 0.4733; 0.3326 0.6706 0.7231; 0.6763 0.9962 0.9733; 0.8426 0.4212 0.2238; 0.6802 0.6679 0.2245", "B": "0.0041 0.6719 0.2236; 0.8382 0.4171 0.7199", "N": "0.9984 0.0047 0.2246; 0.1551 0.2547 0.2226; 0.9945 0.1664 0.4757; 0.1446 0.4136 0.4669; 0.9954 0.0066 0.7207; 0.1488 0.2557 0.7221; 0.9942 0.1693 0.9694; 0.1568 0.4196 0.9760; 0.0105 0.5384 0.2220; 0.1334 0.7446 0.2285; 0.9979 0.6611 0.5034; 0.1498 0.9116 0.4690; 0.9751 0.4821 0.7215; 0.1534 0.7571 0.7189; 0.9848 0.6551 0.9414; 0.1504 0.9218 0.9767; 0.3319 0.9969 0.2248; 0.5029 0.2452 0.2310; 0.3272 0.1796 0.4643; 0.5142 0.4127 0.4697; 0.3320 0.9876 0.7210; 0.5110 0.2438 0.7170; 0.3179 0.1751 0.9810; 0.5043 0.4282 0.9747; 0.3320 0.4862 0.2180; 0.5055 0.7580 0.2254; 0.3310 0.6770 0.4719; 0.5153 0.9115 0.4764; 0.3164 0.4901 0.7263; 0.5184 0.7478 0.7193; 0.3407 0.6622 0.9732; 0.5046 0.9033 0.9689; 0.6731 0.9962 0.2302; 0.8340 0.2411 0.2267; 0.6717 0.1646 0.4745; 0.8358 0.4167 0.4637; 0.6752 0.0021 0.7154; 0.8324 0.2746 0.7181; 0.6824 0.1711 0.9709; 0.8359 0.4156 0.9813; 0.6589 0.4955 0.2218; 0.8727 0.7416 0.2256; 0.6748 0.6626 0.4789; 0.8371 0.9129 0.4681; 0.7066 0.4927 0.7227; 0.8321 0.7561 0.7186; 0.6745 0.6643 0.9657; 0.8490 0.9064 0.9764"}}, "run_times": ["one route's r²SCAN+rVV10 relaxations and elastic bands in our DFT code, with starts and steps from PET-MAD (96 atoms): 1,107 s on 8 vCPUs (Intel Xeon).", "a search for paths with PET-MAD, and its r²SCAN+rVV10 saddles in our DFT code, 2 runs (96 atoms): 2,684 to 4,789 s each on 16 vCPUs (AMD EPYC).", "r²SCAN+rVV10 single points in our DFT code, with a search for lower electronic states and Bader charges (96 atoms): 524 s on 8 vCPUs (AMD EPYC).", "the phases, bands and saddle relaxed again in r²SCAN, in our DFT code, with steps from PET-MAD (96 atoms): 865 s on 8 vCPUs (Intel Xeon).", "r²SCAN single points in our DFT code, with a search for lower electronic states (96 atoms): 252 s on 8 vCPUs (AMD EPYC).", "the phases, bands and saddle relaxed again in PBEsol, in our DFT code, with steps from PET-MAD (96 atoms): 358 s on 8 vCPUs (AMD EPYC).", "PBEsol single points in our DFT code, with a search for lower electronic states (96 atoms): 184 s on 8 vCPUs (Intel Xeon).", "the phases, bands and saddle relaxed again in LDA, in our DFT code, with steps from PET-MAD (96 atoms): 1,103 s on 8 vCPUs (Intel Xeon).", "LDA single points in our DFT code, with a search for lower electronic states (96 atoms): 61 s on 8 vCPUs (AMD EPYC).", "HSE06 single points in our DFT code, with a search for lower electronic states (96 atoms): 39 s on one H100.", "r²SCAN+rVV10 single points in our DFT code, with a search for lower electronic states and Berry phases (96 atoms): 305 s on 16 vCPUs (Intel Xeon).", "r²SCAN single points in our DFT code, with a search for lower electronic states and Berry phases (96 atoms): 328 s on 8 vCPUs (AMD EPYC).", "PBEsol single points in our DFT code, with a search for lower electronic states and Berry phases (96 atoms): 252 s on 8 vCPUs (Intel Xeon).", "LDA single points in our DFT code, with a search for lower electronic states and Berry phases (96 atoms): 76 s on 8 vCPUs (AMD EPYC)."]}